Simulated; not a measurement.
{"formula": "Y5Pd2In4", "space_group": "Pbam", "property": "relaxed structure and formation energy", "method": {"name": "r²SCAN", "program": "dft", "known_error": "On alloys and other crystals with few anions or none in our tests, it missed measured formation enthalpies by 0.05 eV per atom and volumes by 1.5% on average. Its competing phases and elements may have used one too. Put on one zero, their energies agreed within 0.13 meV per atom in nine of ten, but about one magnetic run in fifty ended in another state."}, "notes": ["A learned potential took the relaxation's first steps, and DFT finished it. No distortion of lower symmetry was looked for, except any that an order of spins or orbitals brings, so the crystal may be unstable against one.", "The hull is built from a list of measured and predicted phases of these elements, in the same method. Most of those were relaxed by a learned potential and then loosely by DFT, which in a few left the potential's cell as it was.", "In our tests the cohesive energies of 22 transition metals missed by 0.4 eV per atom on average, and a compound carries its elements' errors in proportion.", "The states at the Fermi level are averaged over about 0.1 eV.", "A label such as Y1 counts that element's sites, in the structure's order.", "Our list of phases has no other structure of this formula, so none was compared."], "values": {"formation_energy_eV_per_atom": -0.798, "energy_above_hull_meV_per_atom": 0, "cohesive_energy_eV_per_atom": 4.29, "band_gap_eV": 0.0, "states_at_fermi_level_per_eV_per_atom": 0.59, "unenhanced_sommerfeld_coefficient_mJ_per_K2_per_mol_of_atoms": 1.39, "density_g_per_cm3": 6.91, "volume_Å3_per_atom": 24.38, "magnetic_order": "none", "list_of_orders": [{"order": "parallel spins", "energy_meV_per_magnetic_atom": -5.7}, {"order": "no moments", "energy_meV_per_magnetic_atom": 0}], "dimensions_of_bonding": 3, "is_polar": false, "nearest_neighbours_Å": {"Y–Pd": 2.85, "Pd–In": 2.93, "Y–In": 3.22}, "neighbours": {"Y1": "8 In (4 at 3.22 and 4 at 3.35 Å) and 4 Y (2 at 3.44 and 2 at 3.65 Å) [cuboctahedron]", "Y2": "2 Pd at 2.85 Å (80° apart), 6 In (2 at 3.22, 2 at 3.30 and 2 at 3.39 Å) and 5 Y at 3.44 to 3.74 Å", "Y3": "4 Pd at 2.96 Å, 6 In (2 at 3.32, 2 at 3.33 and 2 at 3.40 Å) and 3 Y (2 at 3.65 and 1 at 3.74 Å)", "Pd": "6 Y (2 at 2.85 and 4 at 2.96 Å) and 3 In (1 at 2.93, 1 at 2.98 and 1 at 3.30 Å)", "In1": "2 Pd at 2.93 and 3.30 Å, 8 Y at 3.30 to 3.40 Å and 3 In (1 at 3.33 and 2 at 3.65 Å)", "In2": "1 Pd at 2.98 Å, 8 Y (4 at 3.22, 2 at 3.32 and 2 at 3.39 Å) and 3 In (1 at 3.33 and 2 at 3.65 Å) [distorted anticuboctahedron]"}, "shortest_distances_of_other_pairs_Å": {"Pd–Pd": 3.65}, "lowest_mixture_of_other_formulas": [{"formula": "Y11Pd4In9", "space_group": "Cmmm", "share_of_atoms": 0.935, "formation_energy_eV_per_atom": -0.788, "structure_is_by_analogy": true}, {"formula": "Y2Pd2In", "space_group": "P4/mbm", "share_of_atoms": 0.065, "formation_energy_eV_per_atom": -0.922, "structure_is_from": "the Materials Project"}], "energy_above_that_mixture_meV_per_atom": -1}, "structure": {"cell": {"a": 8.063, "b": 18.204, "c": 3.655}, "sites": [["Y", "2a", 0, 0, 0], ["Y", "4g", 0.117, 0.4171, 0], ["Y", "4g", 0.241, 0.2193, 0], ["Pd", "4h", 0.0248, 0.3044, 0.5], ["In", "4h", 0.0786, 0.8497, 0.5], ["In", "4h", 0.2096, 0.5688, 0.5]], "relaxed_in": "r²SCAN", "before_relaxation": {"source": "a calculated one from the Materials Project", "space_group": "Pbam", "cell": {"a": 8.076, "b": 18.243, "c": 3.647}, "sites": [["Y", "2a", 0, 0, 0], ["Y", "4g", 0.1176, 0.4171, 0], ["Y", "4g", 0.241, 0.2187, 0], ["Pd", "4h", 0.0262, 0.3044, 0.5], ["In", "4h", 0.0791, 0.8493, 0.5], ["In", "4h", 0.209, 0.5686, 0.5]]}}, "notes_on_the_results": {"notes": ["The formation energy is relative to hcp Y (ferromagnetic in r²SCAN, unlike the real metal; the moments lower it by about 40 meV per atom), fcc Pd (ferromagnetic in r²SCAN, unlike the real metal; the moments lower it by about 10 meV per atom) and tetragonal In.", "The relaxed crystal is itself among the listed phases, one from the Materials Project, and the Materials Project or the COD lists a sample in its space group.", "This is the lowest state found from seven collinear starts. The list's distances and energies, per magnetic atom, are from rougher runs with fewer k-points, on the structure relaxed from parallel spins. The differences below zero are too small for those runs to tell, and weren't followed up. The atoms that count as magnetic here are 1/5 of the Y."]}, "run_times": {"relaxation_and_ground_state": ["r²SCAN single point, 3 runs (22 atoms): from 29 s (60 k-points, light settings) to 66 s (20 k-points, spin-polarised) on 4 vCPUs (AMD EPYC), summing to 2.1 min.", "r²SCAN single point, 10 runs: from 16 s (22 atoms, 64 k-points, spin-polarised, light settings) to 98 s (22 atoms, 180 k-points, spin-polarised) on 16 vCPUs (AMD EPYC), summing to 8.1 min.", "r²SCAN relaxation, 2 runs (22 atoms): 23 s (80 k-points, 4 steps) and 32 s (180 k-points, 3 steps) on 16 vCPUs (AMD EPYC).", "r²SCAN single point with band energies (22 atoms, 96 k-points, bands at 118 k-points): 29 s on 16 vCPUs (AMD EPYC).", "Together these used 2.7 vCPU-hours."]}}